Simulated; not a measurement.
{"formula": "Ba2P6O17", "space_group": "P2_1/c", "property": "band gap", "method": {"name": "HSE06, without phonons or spin–orbit coupling, but for the values that name the coupling", "program": "dft"}, "notes": ["HSE06's band edges were sought on its k-mesh, at points where the ground state's bands lie at or near their edges, and where its own levels pointed to a narrower gap. So a place that symmetry doesn't fix is usually taken from those bands, and is only rough.", "Coordinates of k are in the reciprocal axes of the conventional cell."], "values": {"band_gap_eV": 7.07, "gap_type": "indirect", "valence_top_at": "near k = (0.2, 0, −0.46)", "conduction_bottom_at": "Γ", "least_direct_gap_eV": 7.12, "least_direct_gap_at": "Γ", "band_gap_with_spin_orbit_eV": 7.07}, "structure": {"cell": {"a": 6.47, "b": 18.631, "c": 8.001, "beta": 109.55}, "sites": [["Ba", "4e", 0.4178, 0.0773, 0.6536], ["P", "4e", 0.0159, 0.0314, 0.188], ["P", "4e", 0.158, 0.6819, 0.0269], ["P", "4e", 0.1859, 0.671, 0.4082], ["O", "2a", 0, 0, 0], ["O", "4e", 0.0139, 0.1177, 0.1495], ["O", "4e", 0.0396, 0.1364, 0.5252], ["O", "4e", 0.0712, 0.7373, 0.4605], ["O", "4e", 0.1851, 0.5126, 0.2729], ["O", "4e", 0.2408, 0.6943, 0.2401], ["O", "4e", 0.239, 0.0158, 0.3157], ["O", "4e", 0.3529, 0.6656, 0.9774], ["O", "4e", 0.3805, 0.6448, 0.5492]], "relaxed_in": "r²SCAN", "starting_structure": "a calculated one from the Alexandria database"}, "ground_state": {"method": "r²SCAN", "program": "dft", "energy_above_hull_meV_per_atom": 28, "band_gap_eV": 6.02, "magnetic_order": "none"}, "notes_on_the_results": {"notes": ["Spin–orbit coupling doesn't change the gap in r²SCAN on this structure, and so is taken not to change HSE06's.", "The remaining notes are on the crystal's structure and ground state.", "The crystal lies 28 meV per atom above another structure of this formula, one from the Materials Project in space group P2_1."], "on_the_method": {"known_error": "In our tests on 19 crystals other than halides to which it gave over 6 eV, HSE06 missed the measured gap, mostly an edge of absorption, by 0.65 eV on average, and was usually too narrow."}}, "run_times": {"this_property": ["HSE06 single point with band energies (50 atoms, 9 k-points, bands at 8 k-points): 50 s on 32 vCPUs (Intel Xeon).", "r²SCAN+SOC single point with band energies (50 atoms, 10 k-points, with a search for the band edges over many further k-points): 43 s on 16 vCPUs (AMD EPYC).", "Together these used 38 vCPU-minutes.", "Of these, the runs added for a study of the band edges with spin–orbit coupling (methods run: r²SCAN+SOC) used 11 vCPU-minutes.", "A calculation may also rest on runs that weren't added for it."]}}